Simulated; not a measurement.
{"formula": "CaAuIn3", "space_group": "P2_1/m", "property": "optical response and colour of a metal", "method": {"name": "r²SCAN", "program": "dft", "known_error": "In our tests on 21 metals, its reflectance near 633 nm missed the measured one by 4 percentage points in the median, but by 19 to 28 in copper, TiN and AuAl₂, and in an earlier test by 38 in VN."}, "notes": ["The spectrum is that of independent particles, without local fields or spin–orbit coupling. The free electrons' damping isn't calculated, but taken as 0.1 eV. The transitions between bands are smeared by 0.1 eV, and their lifetimes, which would smooth peaks and dips, are left out.", "A reflectance is a flat surface's at normal incidence, and the colour is that of its mirror reflection in daylight. They and ε are means over polarisations. The film is free-standing and has that mean ε, and the sunlight is AM1.5G. The sphere is far smaller than the wavelength, and a value for a range is a mean over photon energy. The dip is the lowest clear local minimum from 390 to 750 nm, and its place is only rough.", "r²SCAN puts the filled d bands of Au too high, so any transitions from them begin too low, in a true metal by some tenths of an eV.", "The lowest plasmon is taken as the first energy at which ε₁ rises through zero with an ε₂ under 2, or under 5 if that zero is sharp. The strongest peak of energy loss can lie far higher. Over 8 eV ε₁ often grazes zero, so the plasmon can be many eV wide, and another zero could have counted. Its energy hasn't been tested against measurement."], "caution": "The crystal's structure or ground state is in some doubt; see the notes after the results.", "structure": {"cell": {"a": 6.145, "b": 6.345, "c": 7.139, "beta": 114.7}, "sites": [["Ca", "2e", 0.0757, 0.25, 0.355], ["Au", "2e", 0.7013, 0.25, 0.5439], ["In", "2e", 0.1268, 0.25, 0.8734], ["In", "4f", 0.4749, 0.5104, 0.2068]], "relaxed_in": "r²SCAN", "starting_structure": "a calculated one from the Alexandria database"}, "values": {"unscreened_plasma_energy_of_free_electrons_eV": 4.45, "least_unscreened_plasma_energy_over_polarisations_eV": 3.79, "polarisation_of_plasmon_and_onset": "in the direction in which the crystal conducts best", "lowest_plasmon_eV": 10.92, "interband_onset_eV": null, "reflectance_percent": {"450 nm": 66, "550 nm": 64, "633 nm": 66, "650 nm": 66}, "permittivity_at_633_nm": {"ε1": -11, "ε2": 26}, "dip_in_reflectance": {"wavelength_nm": 560, "reflectance_percent": 64}, "interband_ε2": {"0.5 eV": 70, "0.75 eV": 47, "1 eV": 47, "1.25 eV": 38, "1.5 eV": 33, "2 eV": 25, "3 eV": 13, "5 eV": 3.2}, "plasmonic_quality_−ε1/ε2_at_633_nm": 0.41, "colour_CIELAB": {"L*": 84, "a*": 1, "b*": -1, "C*": 2}, "sunlight_absorbed_by_an_opaque_piece_percent": 33, "daylight_through_a_10_nm_film_percent": 18, "width_of_hyperbolic_range_eV": 0.0, "absorption_of_a_small_sphere_in_water_um2_per_um3": {"400 to 700 nm": 12, "700 to 1350 nm": 3.9}, "mean_interband_ε2_from_800_to_2500_nm": 45}, "ground_state": {"method": "r²SCAN", "program": "dft", "energy_above_hull_meV_per_atom": 61, "magnetic_order": "none"}, "notes_on_the_results": {"notes": ["The free electrons' plasma energy is 4.45 eV (4.9 along b, 4.6 along a and 3.8 perpendicular to the ab plane). The plasmon is given for light polarised in the direction in which the crystal conducts best. With the transitions between bands, the lowest plasmon lies at 10.92 eV, where that polarisation's ε₁ rises through zero and ε₂, with the free electrons' part, is 0.56.", "For light polarised in the direction in which the crystal conducts best, the ε₂ of the transitions between bands is already over 1 at 0.3 eV, the lowest energy that is looked at, so no onset is given. A clear window, in which it stays under 1 just above the plasmon, is looked for only where the plasmon lies under 5 eV.", "At 633 nm, depending on the polarisation, the reflectance runs from 62 to 70%, a contrast of 8 points.", "The absorption of a small sphere of it in water has no strong, clear peak between 0.5 and 5 eV, but rises to 160 μm² per μm³ by 5 eV. The sphere's plasmon needs ε₁ near −3.5 and a small ε₂.", "The remaining notes are on the crystal's structure and ground state.", "Another structure of this formula, one built by analogy with a form of SrAuIn₃, in space group I4mm, lies 32 meV per atom below the crystal."]}, "run_times": {"this_property": ["r²SCAN single point with independent-particle optics (10 atoms, 252 k-points, 150 bands, k·p interpolation between the k-points): 56 s on 16 vCPUs (AMD EPYC)."]}}